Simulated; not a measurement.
{"formula": "NbFeSb", "space_group": "F-43m", "property": "relaxed structure and ground state", "method": {"name": "PBE0", "program": "dft", "in_general": "The crystal is relaxed with density functional theory in a plane-wave PAW code, using PBE0, a hybrid functional with a quarter of exact exchange, with spin. DFT starts from a learned potential's guess (PET-MAD or PET-OMat) where that lies near the starting structure, and from the starting structure too where the guess goes far. A few collinear magnetic orders are tried wherever a moment survives, and the relaxation keeps the starting symmetry unless such an order lowers it. All this is at 0 K, for perfectly ordered crystals, without zero-point energy, spin–orbit coupling, a Hubbard U or long-range dispersion forces. Here r²SCAN relaxes each crystal first and searches its magnetic orders. PBE0 then relaxes it again on a coarser k-mesh, and its energy is corrected to the usual mesh by the change that r²SCAN shows between the two. In HSE06, where we tested it, that leaves an error of about 2 meV per atom in an insulator, and up to 20 in a metal. Where both functionals give a crystal no moments and a gap of over 0.15 eV, and r²SCAN shows that the coarser mesh displaces its structure, that is corrected in the same way.", "caveats": ["PBE0 is meant for wide gaps. In our tests, those that it put under 5 eV were 0.5 eV too wide on average, though ZnO's and AgCl's were a little too narrow."]}, "structure": {"cell": {"a": 5.88}, "sites": [["Nb", "4a", 0, 0, 0], ["Fe", "4c", 0.25, 0.25, 0.25], ["Sb", "4b", 0.5, 0.5, 0.5]], "relaxed_in": "PBE0", "starting_structure": "a calculated one from the Materials Project", "before_relaxation": {"space_group": "F-43m", "cell": {"a": 5.941}, "sites": [["Nb", "4a", 0, 0, 0], ["Fe", "4c", 0.25, 0.25, 0.25], ["Sb", "4b", 0.5, 0.5, 0.5]]}}, "values": {"volume_Å3_per_atom": 16.94, "density_g_per_cm3": 8.84, "formation_energy_eV_per_atom": -0.063, "band_gap_eV": 1.92, "least_direct_gap_eV": 2.84, "magnetic_order": "none"}, "notes_on_the_results": {"notes": ["Relaxed NbFeSb: space group F-43m, 3 atoms in the primitive cell, 16.94 Å³ per atom, 8.84 g/cm³", "Neighbours: Nb has 4 Fe at 2.55 Å and 6 Sb at 2.94 Å. Fe has 4 Sb at 2.55 Å and 4 Nb at 2.55 Å. Sb has 4 Fe at 2.55 Å and 6 Nb at 2.94 Å.", "Formation energy: −0.063 eV per atom, from bcc Nb (space group Im-3m), ferromagnetic bcc Fe (space group Im-3m) and rhombohedral Sb (space group R-3m).", "Magnetism: no moments. No lower state with moments came from a search in r²SCAN, or from a start with high spins in PBE0.", "r²SCAN had relaxed the crystal to 17.33 Å³ per atom.", "Band gap (PBE0): 1.92 eV, indirect, from L to X. The least direct gap is 2.84 eV, at X. On this structure r²SCAN's gap is 0.75 eV, and its least direct gap is 1.44 eV. PBE0 is meant for wide gaps. In our tests, those that it put under 5 eV were 0.5 eV too wide on average, though ZnO's and AgCl's were a little too narrow."]}, "run_times": {"this_calculation": ["r²SCAN single point, 7 runs (3 atoms): from 4 s (6×6×6 k-mesh) to 7 s (6×6×6 k-mesh, spin-polarised) on 4 vCPUs, summing to 37 s.", "r²SCAN relaxation (3 atoms, 7×7×7 k-mesh, 4 steps): 7 s on 4 vCPUs (AMD EPYC).", "PBE0 single point, 3 runs (3 atoms): from 6 s (6×6×6 k-mesh) to 17 s (6×6×6 k-mesh, spin-polarised) on 16 vCPUs (AMD EPYC), summing to 31 s.", "PBE0 single point (3 atoms, 6×6×6 k-mesh, spin-polarised): 34 s on 16 vCPUs (AMD EPYC).", "PBE0 relaxation, 3 runs (3 atoms, 6×6×6 k-mesh): from 13 s (4 steps) to 55 s (spin-polarised, 5 steps) on 16 vCPUs, summing to 1.9 min.", "r²SCAN single point with band energies, 2 runs (3 atoms, 432 k-points): 4 s (bands at 20 k-points) and 5 s (bands at 96 k-points) on 4 vCPUs (AMD EPYC).", "PBE0 single point with band energies (3 atoms, 7×7×7 k-mesh, bands at 4 k-points): 13 s on 16 vCPUs (AMD EPYC).", "Together these used 54 vCPU-minutes."]}}